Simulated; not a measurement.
{"formula": "Y2MgPt4Si3", "space_group": "P-4m2", "property": "orbital make-up of the electronic states", "method": {"name": "r²SCAN, with Löwdin's projections of the states", "program": "our DFT code", "known_error": "In our tests on 61 crystals, our DFT code and VASP agreed within 0.05 eV on a centre and 1 point on a share nine times in ten, but another choice of orbitals often changes a share by 10 to 60% of itself, and typically moves a centre by 0.1 eV, or by 0.3 for an early metal's d and 0.7 for a metal's p."}, "notes": ["Our DFT code projects the states on free atoms' orbitals, made orthogonal by Löwdin's method, and our own script averages over energy, so counts and shares are approximate.", "A shell's centre is the mean energy of the middle 80% of its filled states, over all its element's atoms, and its marks are the means around their 10% and 90% points. Its count includes its share of the bonds, so a formally empty shell has one too.", "Energies are from the Fermi level, and states are counted down to −12 eV, or −17 for Y 4d and Si 3p. A shell may have gaps between its marks, so its centre is a mean and needn't be a level. Weight in a distant band can pull a mark far out, and the centre too.", "Densities of states are of both spins, and are converged to about 5%, except beside narrow peaks and in dips. Those at the Fermi level are averaged over about 0.1 eV, so beside a steep edge they take in its tail.", "The rest of the states lies in shells that aren't named, such as most elements' outer s, or in no orbital, as between the atoms. Most metals' empty p shells aren't projected on, so their neighbours' counts and shares take in part of that weight.", "The d shell of Y is wide enough to take in part of the neighbours' states, so its weight in the filled states and at the Fermi level can be too high.", "These states are calculated without spin–orbit coupling, which would split Pt 5d."], "values": {"filled_shells": {"Y 4d": {"electrons_per_atom": 2.1, "centre_eV": -2.83, "lower_mark_eV": -7.5, "upper_mark_eV": -0.3}, "Pt 5d": {"electrons_per_atom": 9.0, "centre_eV": -4.24, "lower_mark_eV": -6.1, "upper_mark_eV": -2.3}, "Si 3p": {"electrons_per_atom": 3.1, "centre_eV": -4.08, "lower_mark_eV": -6.7, "upper_mark_eV": -0.6}}, "states_at_the_fermi_level_per_eV_per_atom": 0.43, "mean_states_per_eV_per_atom_in_ranges_from_the_fermi_level": {"−1.5 to 0 eV": 0.46, "−0.3 to 0 eV": 0.52, "0 to 0.3 eV": 0.47, "0 to 1.5 eV": 0.39}, "shares_at_the_fermi_level_percent": {"Y 4d": 30, "Pt 5d": 29, "Si 3p": 23, "the rest": 19}, "states_at_the_fermi_level_per_eV_per_atom_of_its_element": {"Y 4d": 0.65, "Pt 5d": 0.31, "Si 3p": 0.33}}, "structure": {"cell": {"a": 4.157, "c": 10.244}, "sites": [["Y", "2g", 0, 0.5, 0.255], ["Mg", "1a", 0, 0, 0], ["Pt", "1c", 0.5, 0.5, 0.5], ["Pt", "1d", 0, 0, 0.5], ["Pt", "2g", 0, 0.5, 0.8566], ["Si", "1b", 0.5, 0.5, 0], ["Si", "2g", 0, 0.5, 0.629]], "relaxed_in": "r²SCAN", "starting_structure": "a calculated one from the Alexandria database"}, "ground_state": {"method": "r²SCAN", "program": "our DFT code", "energy_above_hull_meV_per_atom": 31, "magnetic_order": "none"}, "notes_on_the_results": {"notes": ["Within 1.5 eV of the Fermi level the density of states, per eV and atom and averaged over about 0.1 eV, is highest (0.63) at −0.30 eV. It stays above half of that from −1.83 to +0.88 eV, which reaches beyond those 1.5 eV. Within 1.5 eV of the Fermi level it is lowest (0.28) at +1.00 eV."]}, "run_times": {"this_property": ["Our DFT code, r²SCAN single point with density of states (10 atoms, 324 k-points, 1,792-point k-mesh for the density of states): 29 s on 16 vCPUs (AMD EPYC)."]}}